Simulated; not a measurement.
{"formula": "CoAlTeO6", "space_group": "C2/c", "property": "relaxed structure and formation energy", "method": {"name": "r²SCAN+U (U = 2.3 eV on Co)", "program": "dft", "known_error": "On oxides and halides with a U in our tests, it missed measured formation enthalpies by 0.03 eV per atom and volumes by 1% on average. Its competing phases and elements may have used any of our builds. Put on one zero, their energies agreed within 0.13 meV per atom in nine of ten, but about one magnetic run in fifty ended in another state."}, "notes": ["A learned potential took the relaxation's first steps, and DFT finished it. No distortion of lower symmetry was looked for, except any that an order of spins or orbitals brings, so the crystal may be unstable against one.", "The values with spin–orbit coupling rest on a further run, with no atom moved and the spins started along c. All the others leave it out.", "The hull is built from a list of measured and predicted phases of these elements, in the same method. Most of those were relaxed by a learned potential and then loosely by DFT, which in a few left the potential's cell as it was.", "The energies of the metals with a U, and of O₂, F₂ and Cl₂, each have a shift that is fitted to measured formation enthalpies.", "A label such as O1 counts that element's sites, in the structure's order.", "The crystal's structure is within 0.1 Å of space group P-31c.", "The formation energy is relative to Co's fitted energy, fcc Al, trigonal Te and O₂'s fitted energy.", "Our list of phases has no other structure of this formula, so none was compared.", "In our tests on oxides, the gap in r²SCAN with a U missed measured ones by 0.5 eV on average, and was about as often too wide as too narrow.", "r²SCAN+U can choose the wrong magnetic order, or give one to a crystal that really has none.", "With a U, an order of the d orbitals can distort a crystal far more than it really does."], "caution": "Some of these results are doubtful; see the notes after them.", "values": {"formation_energy_eV_per_atom": -1.72, "energy_above_hull_meV_per_atom": 108, "band_gap_eV": 1.07, "gap_is_direct": true, "least_direct_gap_eV": 1.07, "density_g_per_cm3": 5.65, "volume_Å3_per_atom": 10.1, "magnetic_order": "antiferromagnetic", "kind_of_order_is_decided_in_this_method": false, "net_moment_μB_per_formula_unit": 0.0, "formation_energy_with_spin_orbit_eV_per_atom": -1.713, "band_gap_with_spin_orbit_eV": 1.07, "dimensions_of_bonding": 3, "is_polar": false, "nearest_neighbours_Å": {"Al–O": 1.89, "Te–O": 1.92, "Co–O": 2.03}, "neighbours": {"Co": "6 O (2 at 2.03, 2 at 2.05 and 2 at 2.06 Å) [CoO₆ octahedron]", "Al": "6 O (2 at 1.89 and 4 at 1.90 Å) [AlO₆ octahedron, angles 85 to 94°]", "Te": "6 O (4 at 1.92 and 2 at 1.93 Å) [TeO₆ octahedron, angles 83 to 94°]", "O1": "1 Al at 1.90 Å, 1 Te at 1.93 Å and 1 Co at 2.03 Å", "O2": "1 Al at 1.90 Å, 1 Te at 1.92 Å and 1 Co at 2.05 Å", "O3": "1 Al at 1.89 Å, 1 Te at 1.92 Å and 1 Co at 2.06 Å"}, "shortest_distances_of_other_pairs_Å": {"Co–Al": 3.56}, "lowest_mixture_of_other_formulas": [{"formula": "Al2TeO6", "space_group": "P4_2/mnm", "share_of_atoms": 0.5, "formation_energy_eV_per_atom": -2.479, "structure_is_by_analogy": true}, {"formula": "CoTeO4", "space_group": "P2_1/c", "share_of_atoms": 0.333, "formation_energy_eV_per_atom": -1.258, "structure_is_from": "the Materials Project"}, {"formula": "Co3O4", "space_group": "Fd-3m", "share_of_atoms": 0.13, "formation_energy_eV_per_atom": -1.309, "structure_is_from": "the Materials Project"}, {"formula": "O2", "share_of_atoms": 0.037}], "energy_above_that_mixture_meV_per_atom": 108}, "structure": {"cell": {"a": 4.897, "b": 8.546, "c": 8.689, "beta": 90.13}, "sites": [["Co", "4a", 0, 0, 0], ["Al", "4e", 0, 0.334, 0.25], ["Te", "4e", 0, 0.667, 0.25], ["O", "8f", 0.1562, 0.4986, 0.3682], ["O", "8f", 0.169, 0.1739, 0.3688], ["O", "8f", 0.1768, 0.1721, 0.868]], "relaxed_in": "r²SCAN+U (U = 2.3 eV on Co)", "before_relaxation": {"source": "a calculated one from the Alexandria database", "space_group": "P-31c", "cell": {"a": 5.009, "c": 8.799}, "sites": [["Co", "2b", 0, 0, 0], ["Al", "2c", "1/3", "2/3", 0.25], ["Te", "2d", "2/3", "1/3", 0.25], ["O", "12i", 0.0056, 0.351, 0.1317]]}}, "notes_on_the_results": {"notes": ["The crystal's relaxation began in space group P-31c with 18 atoms in the primitive cell, and didn't keep that symmetry.", "Through its 6 O, Co shares corners with 6 Al and 6 Te. Through its 6 O, Al shares edges with 3 Te, and corners with 6 Co. Through its 6 O, Te shares edges with 3 Al, and corners with 6 Co.", "Occupations of the d shells' natural orbitals, out of 1 for each spin, with U = 2.3 eV on Co: Co, majority 1.00 × 3, 0.99 × 2 and minority 1.00, 0.30, 0.28, 0.17, 0.10.", "The electrons with a U may settle in several states, and this is the lowest that a search found in this cell. The orbitals with a U have less symmetry than the starting structure, and the atoms were free to follow.", "The band gap is direct, at the zone-boundary point k = (0.5, 0.5, 0). Here k is in the reciprocal axes of the conventional cell."]}, "run_times": {"relaxation_and_ground_state": ["The learned potential PET-OMat, first guess at the structure, which DFT may not use (18 atoms): 7 s on 4 vCPUs (Intel Xeon).", "r²SCAN+U single point (18 atoms, 75 k-points, spin-polarised): 19 s on 4 vCPUs (AMD EPYC).", "r²SCAN+U search for the lowest filling of the orbitals, 3 runs (18 atoms, 18 k-points, spin-polarised, light settings): 19 s to 2.7 min each on 4 vCPUs (AMD EPYC), summing to 4.8 min.", "r²SCAN+U single point, 10 runs (18 atoms): from 13 s (96 k-points, light settings) to 37 s (48 k-points, spin-polarised) on 4 vCPUs (AMD EPYC), summing to 4.5 min.", "r²SCAN+U single point, 12 runs (spin-polarised): from 10 s (18 atoms, 96 k-points, light settings) to 27 s (72 atoms, 3×3×3 k-mesh, light settings) on 16 vCPUs (AMD EPYC), summing to 3.7 min.", "r²SCAN+U relaxation, 5 runs (18 atoms, spin-polarised): from 29 s (256 k-points, 2 steps) to 60 s (256 k-points, 4 steps) on 16 vCPUs (AMD EPYC), summing to 3.2 min.", "r²SCAN+U single point (18 atoms, 32 k-points, spin-polarised, light settings): 15 s on 4 vCPUs (AMD EPYC).", "r²SCAN+U single point with band energies, 3 runs (18 atoms, spin-polarised): from 10 s (32 k-points, bands at 18 k-points) to 42 s (256 k-points, bands at 198 k-points) on 16 vCPUs (AMD EPYC), summing to 79 s.", "r²SCAN+U+SOC single point with band energies (18 atoms, 32 k-points, bands at 18 k-points): 22 s on 16 vCPUs (AMD EPYC).", "Together these used 3.0 vCPU-hours."]}}